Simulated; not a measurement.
{"formula": "HfAl2", "space_group": "P6_3/mmc", "property": "surface energy and work function", "of": {"face": "(1 0 -1 1)", "terminations": ["half a plane of Hf, with 2 Al at 0.61 Å beneath it as cut", "half a plane of Hf, with HfAl at 0.69 Å beneath it as cut"]}, "method": {"name": "r²SCAN on a slab", "program": "dft", "known_error": "In our r²SCAN tests, work functions were 0.2 eV too low on average and up to 0.7 (37 faces of 16 crystals), and five elements' mean surface energies within 21% of measurement; compounds' are untested."}, "notes": ["The surface stress is rough: in our test on one face of a metal, it went from 0.8 to 1.9 N/m with the mesh and the thickness.", "The cut leaves half of one plane on each side, and a face that ends in a whole plane can have very different values.", "The slab's two sides differ, so its energy and stress are their means, and any pair of numbers is in the order of the terminations.", "The slab is bare and stoichiometric. A learned potential (PET-OMat) chose its cut and starting positions, from which r²SCAN relaxed it, with its middle held. A reconstruction may have been missed, and no other thickness was tried.", "The values leave out spin–orbit coupling."], "caution": "The crystal's structure or ground state is in some doubt; see the notes after the results.", "values": {"mean_surface_energy_J_per_m2": 1.84, "work_function_eV": [4.0, 3.82], "mean_tensile_surface_stress_averaged_over_directions_N_per_m": 2.2, "outer_atoms_move_out_from_slab_middle_A": [{"Hf": -0.23}, {"Hf": -0.24}]}, "structure": {"cell": {"a": 5.232, "c": 8.645}, "sites": [["Hf", "4f", "1/3", "2/3", 0.0643], ["Al", "2a", 0, 0, 0], ["Al", "6h", 0.8292, 0.6584, 0.25]], "relaxed_in": "r²SCAN", "starting_structure": "a calculated one from the Materials Project", "slab": {"atoms": 72, "thickness_A": 12.0, "surface_cell": {"a": 10.11, "b": 10.46, "gamma": 105.0}}}, "ground_state": {"method": "r²SCAN", "program": "dft", "energy_above_hull_meV_per_atom": 0, "magnetic_order": "none"}, "notes_on_the_results": {"notes": ["The cut breaks 37.2 Hf–Al (3.07 to 3.09 Å), 13.7 Al–Al (2.55 to 2.68 Å) and 5.9 Hf–Hf (3.21 to 3.22 Å) bonds per nm², for the two new faces together.", "Another cut of this face gives 1.85 J/m², as the mean of its two sides.", "Another cut of this face gives 1.9 J/m².", "The remaining notes are on the crystal's structure and ground state.", "Learned potentials relaxed some other structures of this formula and put them higher, and DFT didn't calculate them, so one may still be lower."]}, "run_times": {"this_property": ["The learned potential PET-OMat, first guess at the structure, which DFT may not use (12 atoms): 8 s on 4 vCPUs (Intel Xeon).", "The learned potential PET-OMat, screening and relaxations of candidate slabs, 3 runs (at most 112 atoms): from 62 s (1 face) to 3.2 min (12 faces) on 16 vCPUs, summing to 5.5 min.", "r²SCAN relaxation in a fixed cell (24 atoms, 49 k-points, cell with vacuum, 5 steps): 56 s on 4 vCPUs (Intel Xeon 6975P-C).", "r²SCAN relaxation in a fixed cell (36 atoms, 35 k-points, cell with vacuum, 4 steps): 4 s on one H100 GPU.", "r²SCAN relaxation in a fixed cell, 4 runs (cell with vacuum): from 71 s to 3.5 min (both of those: 72 atoms, 16 k-points, 5 steps) on 16 vCPUs, summing to 8.1 min.", "r²SCAN single point, 5 runs: from 15 s (12 atoms, 968 k-points) to 8.4 min (24 atoms, 612 k-points) on 4 vCPUs, summing to 14 min.", "r²SCAN single point, 5 runs: from 62 s (12 atoms, 1,122 k-points) to 5.3 min (72 atoms, 36 k-points, cell with vacuum) on 16 vCPUs (Intel Xeon), summing to 14 min.", "Together these used 8.5 vCPU-hours and 4 s of an H100.", "These runs were for 6 cuts of its faces together."]}}